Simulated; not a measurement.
{"formula": "LuNi2B2C", "space_group": "I4/mmm", "property": "sound speeds, the Debye temperature, and rough estimates of the thermal conductivity", "method": {"name": "Christoffel's equation for sound, starting from the crystal as relaxed in r²SCAN", "program": "dft", "run_in": "r²SCAN", "by_quantity": ["Debye temperature, longitudinal speed of sound, transverse speed of sound: r²SCAN, from the elastic constants"], "in_general": "The elastic constants, from strained cells in the ground state's own method, give the speeds and the Debye temperature. Cahill's model gives the conductivity of a glass, and Slack's formula a rough one for the crystal, with no scattering calculated and the anharmonicity guessed from Poisson's ratio. In our test on 51 measured crystals, with r²SCAN's elastic constants, Slack's was typically off by a factor of 2.6, either way. The ground state's own program gives the stresses. Our own scripts fit the elastic constants to them, and apply the published formulas."}, "values": {"longitudinal_sound_speed_of_a_polycrystal_in_km/s": 6.03, "shear_sound_speed_of_a_polycrystal_in_km/s": 3.11, "Debye_mean_of_the_sound_speeds_in_km/s": 3.43, "highest_sound_speed_in_any_direction_in_km/s": 6.75, "lowest_sound_speed_in_any_direction_in_km/s": 2.67, "acoustic_impedance_of_a_polycrystal_in_MRayl": 52.3, "Debye_temperature_from_the_elastic_constants_in_K": 468, "least_lattice_thermal_conductivity_at_300_K_by_Cahill's_model_in_W/(m_K)": 1.2, "lattice_thermal_conductivity_at_300_K_by_Slack's_formula_in_W/(m_K)": null}, "structure": {"cell": {"a": 3.439, "c": 10.551}, "sites": [["Lu", "2a", 0, 0, 0], ["Ni", "4d", 0, 0.5, 0.25], ["B", "4e", 0, 0, 0.359], ["C", "2b", 0, 0, 0.5]], "relaxed_in": "r²SCAN", "starting_structure": "a calculated one from the Materials Project"}, "notes_on_the_results": {"notes": ["Sound, from the elastic constants by the DFT code's r²SCAN: in a polycrystal 6.03 km/s lengthwise and 3.11 in shear, from a bulk modulus of 204 GPa, a shear modulus of 83.9 GPa and a density of 8.67 g/cm³. Its acoustic impedance is 52.3 MRayl.", "The three waves' speeds in km/s are 5.93, 4.23 and 2.67 along a; 6.23, 2.67 and 2.67 along c. Over all directions they range from 2.67 to 6.75.", "Debye temperature: 468 K, from a mean speed of 3.43 km/s, which is over the single crystal's directions and weights the slowest waves most.", "Cahill's model gives 1.20 W/(m K) at 300 K for the conductivity that its lattice would have as a glass, which is roughly the least that it could have.", "In r²SCAN it is a metal, whose electrons carry and scatter heat, so Slack's estimate is left out."]}, "run_times": {"this_calculation": ["r²SCAN relaxation in a fixed cell for the elastic constants, 4 runs (6 atoms, 20×20×20 k-mesh): from 80 s (5 steps) to 2.4 min (4 steps) on 16 vCPUs (AMD EPYC), summing to 7.3 min."]}}